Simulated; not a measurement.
{"formula": "Ni5SnO4(BO3)2", "space_group": "Pnma", "property": "band gap and magnetic moments under pressure", "method": {"name": "r²SCAN+U (U = 2.4 eV on Ni), from cells of slightly less and more volume with the shape and atoms relaxed, at 0 K", "program": "dft", "known_error": "In our tests of r²SCAN on nine mostly stiff crystals without moments, the gap's dE/d ln V was on average 1.0 eV from the measured one and its dE/dP 7 meV per GPa, though a soft crystal's error per GPa can be many times that, and those tests say nothing of a magnet's slopes."}, "notes": ["The slopes leave out spin–orbit coupling, which can change them.", "The remaining notes are on the crystal's structure and ground state.", "In our tests on oxides of divalent Mn or Ni, the gap in r²SCAN with a U was mostly too narrow, by up to 1.8 eV.", "r²SCAN+U can choose the wrong magnetic order, or give one to a crystal that really has none."], "values": {"gap_slope_with_pressure_meV_per_GPa": 18.2, "gap_slope_with_log_volume_eV": -3.26, "least_direct_gap_slope_with_log_volume_eV": null, "log_moment_slope_with_log_volume": 0.04, "hydrostatic_bulk_modulus_GPa": 179}, "structure": {"cell": {"a": 9.314, "b": 6.115, "c": 12.295}, "sites": [["Ni", "4a", 0, 0, 0], ["Ni", "4c", 0.0091, 0.25, 0.499], ["Ni", "4c", 0.2601, 0.25, 0.386], ["Ni", "8d", 0.0024, 0.5046, 0.7176], ["Sn", "4c", 0.2404, 0.25, 0.8837], ["B", "4c", 0.2272, 0.25, 0.1423], ["B", "4c", 0.2773, 0.25, 0.6365], ["O", "4c", 0.13, 0.25, 0.6411], ["O", "4c", 0.1505, 0.25, 0.0439], ["O", "4c", 0.1509, 0.25, 0.2377], ["O", "4c", 0.3531, 0.25, 0.5409], ["O", "4c", 0.3535, 0.25, 0.7347], ["O", "4c", 0.3752, 0.25, 0.1409], ["O", "8d", 0.1045, 0.0006, 0.8568], ["O", "8d", 0.1114, 0.51, 0.4221]], "relaxed_in": "r²SCAN+U (U = 2.4 eV on Ni)", "starting_structure": "a measured one from the Crystallography Open Database"}, "ground_state": {"method": "r²SCAN+U", "program": "dft", "energy_above_hull_meV_per_atom": 0, "band_gap_eV": 3.28, "band_gap_with_spin_orbit_eV": 3.28, "magnetic_order": "antiferromagnetic"}, "notes_on_the_results": {"notes": ["With 2% less and more volume (steps of 0.02 in ln V), and the shape and atoms relaxed, in the same magnetic order, the pressure changes by +3.75 and −3.42 GPa, which is a bulk modulus of 179 GPa. Each 1% of volume changes a by 0.29%, b by 0.45% and c by 0.26%.", "The r²SCAN+U gap changes by +64 meV when squeezed and by −67 meV when stretched, so dE/d ln V is −3.26 eV and dE/dP is 18.2 meV per GPa.", "The least direct gap is given no slope, since the cell folds the bands of a smaller one.", "The integral of the spin density's size, which is 0.55 μB per atom, changes by −0.08% when squeezed and by +0.08% when stretched, so d ln m/d ln V is 0.04."]}, "run_times": {"this_property": ["r²SCAN+U relaxation in a fixed cell, 6 runs (72 atoms, 60 k-points, spin-polarised): from 2.6 min to 6.8 min (both of those: 4 steps) on 16 vCPUs, summing to 29 min.", "r²SCAN+U single point with band energies, 3 runs (72 atoms, 60 k-points, spin-polarised): from 2.6 min (bands at 33 k-points) to 2.9 min (bands at 86 k-points) on 16 vCPUs, summing to 8.2 min.", "Together these used 9.8 vCPU-hours."]}}